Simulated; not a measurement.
{"formula": "WS2", "space_group": "P6_3/mmc", "property": "point defect", "of": {"defect": "interstitial Al"}, "method": {"name": "DD-RSH-CAM supercell at one k-point, with the atoms relaxed from where r²SCAN+rVV10 left them after a search in PBEsol, and corrected for its size, with r²SCAN+rVV10's changes of energy in a larger supercell of 114 atoms", "program": "VASP 6.6.1, with our DFT code for the band gap and the permittivities, and pydefect 0.10.1 for the correction", "known_error": "This sort of defect wasn't checked systematically, but donors' levels deeper than 0.1 eV were 0.4 eV from measured ones on average, and anion vacancies' 0.2 eV; those tests had no larger supercell and no relaxation in the hybrid. This method failed a later check on impurities of many sorts, though it would have passed without the cases in Ge. It missed 6 of 24 measured levels, and we allowed at most a fifth. With each missed one put at a band edge, it was off by 19% of the gap on average, and a guess of mid-gap by 28%. That leaves out 82 more, which it hadn't settled or hadn't been run for. Of the 17 in hosts other than Ge it missed 3, and was off by 14%, against that guess's 25%."}, "notes": ["Charges from +3 to +1 were calculated, in a supercell of 54 atoms whose images lie 9.5 Å apart. There, at one mean-value k-point, away from Γ, VASP relaxed ten defect structures with PBEsol, and then, with r²SCAN+rVV10, the best at each charge that the defect held. A relaxation stops, often at its first step in the second functional, once it is predicted to gain under 4 meV more in the first or 8 meV in the second, and that gain is counted. One that runs out of steps may have up to 50 meV left. The size correction (after Kumagai and Oba) uses a static permittivity of 5.4 to 13.3 by axis.", "Each charge's spin was chosen at a k-point that splits degenerate levels, and in PBEsol unless another came close there, so a higher one may be the true one. Only its likeliest places were calculated, so a lower one may have been missed. Only the nearest neighbours are listed, so longer bonds may be left out.", "A shallow level's depth isn't the hybrid's own, since the model takes its mass and permittivity from the study in r²SCAN.", "The remaining notes are on the crystal's structure and ground state.", "The gap in r²SCAN+rVV10 is typically 20 to 30% too narrow, by our tests."], "caution": "Some of these results are doubtful; see the notes after them.", "values": {"host_band_gap_eV": 1.62, "stable_charges": [3, 2, 1, 0], "further_charges_may_be_stable": true, "transition_levels": [{"charges": "+3/+2", "above_valence_band_eV": 0.06, "below_conduction_band_eV": 1.56}, {"charges": "+2/+1", "above_valence_band_eV": 0.39, "below_conduction_band_eV": 1.23}, {"charges": "+1/0", "above_valence_band_eV": 1.54, "below_conduction_band_eV": 0.08, "kind": "shallow donor"}], "capture_of_a_carrier": {"charge_before": 2, "captures": "electron", "zero_phonon_line_eV": 1.23, "relaxation_energy_eV": 0.03, "mean_phonon_energy_meV": null, "huang_rhys_factor": null, "classical_barrier_to_nonradiative_capture_eV": null, "emission_peak_if_radiative_eV": 1.2, "emission_width_at_300_K_eV": 0.09}}, "structure": {"cell": {"a": 3.17, "c": 12.492}, "sites": [["W", "2c", "1/3", "2/3", 0.25], ["S", "4f", "1/3", "2/3", 0.6249]], "relaxed_in": "r²SCAN+rVV10", "starting_structure": "a measured one from the Crystallography Open Database"}, "ground_state": {"method": "r²SCAN+rVV10", "program": "our DFT code", "energy_above_hull_meV_per_atom": 0, "magnetic_order": "none"}, "notes_on_the_results": {"notes": ["VASP then relaxed the perfect cell and three of the defect's structures in DD-RSH-CAM, on the same lattice but without dispersion forces. The perfect cell's atoms moved by up to 0.02 Å, which gained 0.17 eV, and the defect's structures were given the same moves beforehand. The valence-band top is the perfect cell's highest level, moved by r²SCAN's step from its k-point to the true top. The gap of 1.62 eV is DD-RSH-CAM's by our DFT code on r²SCAN's structure, plus the 0.01 eV by which relaxing widened it at the cell's k-point. These values leave out spin–orbit coupling, which narrows the ground state's gap by 0.05 eV. DD-RSH-CAM's share of exact exchange falls from 100% at short range to 9% at long range, which is the inverse of the crystal's electronic permittivity, and is half way between at 0.3 Å. Where a band edge is made of d levels whose shell isn't full, DD-RSH-CAM's gap can be far too wide: by 1 to 3 eV in the monoxides from MnO to NiO (Liu et al., 2020, J. Phys.: Condens. Matter 32, 015502). In our tests it is 0.7 eV too wide in TiO₂, whose shell is empty, and in LiCoO₂, whose cobalt has no moment, it is 6.5 eV where HSE06 gives 4.2.", "With r²SCAN+rVV10, VASP also relaxed the states that are stable or nearly so in a larger supercell, of 114 atoms whose images lie 13.8 Å apart, and corrected them likewise. That changed their energies by +0.58 eV at +3, +0.21 eV at +2 and −0.03 eV at +1. DD-RSH-CAM wasn't run in that cell, and its energies at those charges are given the same changes. A still larger cell might move a level by up to as much again, either way.", "As the Fermi level rises through the gap, the defect's charge goes from +3 to +2, then +1, then 0. (+3/+2) lies 0.06 eV above the valence-band top and 1.56 eV below the conduction-band bottom. (+2/+1) lies 0.39 eV above the valence-band top and 1.23 eV below the conduction-band bottom. (+1/0) is shallow: no supercell had that charge, and a hydrogen-like model with a calculated band mass of 0.55 free-electron masses binds it by roughly 0.076 eV. No negative state was found to be stable in the gap.", "Counting from the valence-band top, the study from r²SCAN+rVV10's energies, in HSE06's gap of 1.6 eV, has (+3/+2) at 0.03 eV; (+2/+1) at 0.40 eV; (+1/0) shallow, about 0.076 eV from the conduction-band bottom by a hydrogen-like model. That puts (+3/+2) 1.54 eV and (+2/+1) 1.18 eV below HSE06's conduction-band bottom.", "At a charge of +3, it has 6 S at 2.40 Å. At a charge of +2, with one unpaired electron and 77% of the atoms' spin on one Al and six W, it has 6 S at 2.44 Å. At a charge of +1, it has 6 S at 2.47 Å.", "The defect's own relaxation in DD-RSH-CAM gained 0.01 eV at +3, 0.00 eV at +2 and 0.01 eV at +1.", "At a charge of +2 the defect can capture an electron from the conduction-band bottom, which frees 1.23 eV. The atoms then move, by 1.8 amu^½ Å in mass-weighted distance, and give 0.03 eV to phonons, so the emission peaks at 1.20 eV. They relax too little within the cell for the phonons' energy to be told from noise, but by a classical estimate the band is 0.09 eV wide at half its height at 300 K. As it came, that energy is 24 meV, for a Huang–Rhys factor of 1.2, which is only for information. The two states' parabolas cross 12.0 eV up, which is the classical barrier to capture without light. Any error in DD-RSH-CAM's gap passes into these energies. With so little relaxation the barrier can't be told from noise either. This hybrid's light wasn't checked against measurement.", "No run was made at a charge of 0, so a deeper state there isn't ruled out. No run was made at a negative charge, since the search stops where PBEsol shows no level of the defect's own for more electrons, so such a state isn't ruled out. That near the valence-band top, and at so high a charge, (+3/+2) may not lie in the gap at all, given the error of the correction for the cell's size.", "The functionals r²SCAN+rVV10, HSE06 and DD-RSH-CAM agree that this defect can turn positive (a donor level), and that it is stable at a charge of +3, +2, +1 and 0. A level counts here however deep it is, and needn't dope the crystal. Further charges may be stable in each. Of the levels that can be compared, (+3/+2) differs most: r²SCAN+rVV10, HSE06 and DD-RSH-CAM put it 3%, 4% and 4% of the way up their gaps, and differ by 1% of the gap. These results aren't independent: each hybrid starts from r²SCAN+rVV10's structures and spins and tries no other charge, and r²SCAN+rVV10 takes HSE06's band edges.", "Across a series of dopants between the atoms in this crystal, r²SCAN+rVV10, HSE06 and DD-RSH-CAM only partly agree on the trend of the levels that all three give as values. Among 6 dopants, 10 pairs of those levels have the same charges and lie at least 5% of the gap apart in some functional, and all three put 7 of these pairs in the same order. That leaves out any level that one of them doesn't settle, on which they may agree less. On whether a dopant can turn positive, negative, both or neither anywhere in the gap, they agree for 10 of the 11 whose stable charges all three give."]}, "run_times": {"this_property": ["Our DFT code, r²SCAN DFPT permittivity and Born charges with their ground state (6 atoms, 243 k-points, further k-points of its own for the field's response): 30 s on 4 vCPUs (AMD EPYC).", "Our DFT code, RPA@r²SCAN dielectric matrix at one q-point with its ground state (6 atoms, 9 k-points, 976 empty bands, 150 eV screening cutoff): 7 s on 16 vCPUs (AMD EPYC).", "Our DFT code, DD-RSH-CAM single point (6 atoms, 243 k-points): 22 s on 16 vCPUs (AMD EPYC).", "Our DFT code, DD-RSH-CAM's screened stand-in single point with band energies (6 atoms, 243 k-points, bands at 4 k-points): 52 s on 16 vCPUs (AMD EPYC).", "Our DFT code, r²SCAN single point, 2 runs (6 atoms): 5 s (98 k-points) and 5 s (432 k-points) on 4 vCPUs (AMD EPYC).", "Our DFT code, r²SCAN single point with band energies, 4 runs (6 atoms): from 4 s (98 k-points, bands at 7 k-points) to 5 s (98 k-points, bands at 21 k-points) on 4 vCPUs (AMD EPYC), summing to 18 s.", "Our DFT code, HSE06 single point with band energies (6 atoms, 243 k-points, bands at 4 k-points): 33 s on 16 vCPUs (AMD EPYC).", "Our DFT code, r²SCAN DFPT Γ-point phonons, permittivity and Born charges with their ground state (6 atoms, 243 k-points, further k-points of its own for the field's response): 18 s on 16 vCPUs (AMD EPYC).", "pydefect, finite-size charge corrections, 21 runs: 2 to 3 s each on 4 vCPUs (AMD EPYC), summing to 59 s.", "Its runs, timed or not, include those on the perfect crystal, and the semilocal search for the defect's structures."]}}